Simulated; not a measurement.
{"material": "amorphous Hf₄₀Si₃₄Al₂₆ oxynitride with 50% N", "nominal_atomic_percent": {"Al": 10.42, "Hf": 16.03, "N": 29.97, "O": 29.97, "Si": 13.62}, "how_its_cells_were_made": "The learned potential PET-MAD-S 1.6 cooled 6 melts of about 101 atoms (starting temperature 4200 to 4500 K) at 93 to 99 K/ps, with its pressure corrected to DFT's, to 45% of their starting temperature, and then to 300 K in a few ps. VASP, in r²SCAN+rVV10 without spin, then relaxed each glass's atoms and volume at 0 K. Springs kept the hot anions from pairing. So fast a quench leaves more disorder than a real glass has, and the composition may really crystallise or unmix.", "cell": "Number 4 of 6. One cell's values scatter about the glass's.", "atoms_in_the_cell": {"Al": 10, "Hf": 16, "N": 30, "O": 30, "Si": 14}, "structure": {"method": "A learned potential's quench, last relaxed in r²SCAN+rVV10 by our DFT code.", "cubic_cell_side_angstrom": 10.642, "positions_angstrom": {"Al": [[9.09, 4.13, 5.9], [0.17, 5.61, 7.16], [4.65, 0.28, 8.19], [10.46, 2.41, 3.66], [2.65, 1.32, 5.0], [4.93, 8.73, 9.41], [0.69, 2.15, 6.62], [1.94, 9.7, 6.68], [5.49, 3.52, 1.91], [0.88, 8.32, 1.68]], "Hf": [[0.7, 4.93, 1.47], [2.63, 6.36, 8.14], [5.43, 6.94, 3.23], [0.6, 6.8, 4.64], [7.02, 2.41, 8.08], [7.63, 9.29, 8.08], [4.49, 8.28, 6.01], [1.49, 0.73, 9.35], [8.8, 2.65, 0.75], [8.97, 10.34, 1.94], [7.45, 1.83, 4.35], [3.33, 4.0, 10.51], [10.07, 9.89, 4.87], [8.1, 7.33, 5.54], [3.0, 4.86, 4.77], [7.92, 5.48, 8.79]], "N": [[9.41, 4.42, 7.79], [2.06, 3.57, 1.47], [9.29, 8.19, 4.05], [0.19, 2.04, 8.43], [9.75, 3.78, 2.5], [2.05, 5.69, 10.54], [5.72, 8.72, 4.29], [10.21, 1.05, 0.89], [8.33, 8.42, 1.5], [9.12, 0.84, 3.72], [5.18, 4.75, 3.34], [0.31, 9.75, 2.55], [6.67, 8.85, 10.06], [1.73, 5.84, 6.11], [3.59, 10.31, 5.11], [10.36, 2.99, 5.36], [6.53, 4.49, 7.85], [7.89, 6.06, 2.92], [3.75, 4.44, 8.29], [2.51, 2.59, 6.42], [7.16, 0.53, 8.86], [5.42, 9.3, 7.66], [4.19, 2.08, 1.59], [1.47, 1.5, 3.14], [7.62, 3.99, 4.69], [2.24, 0.3, 0.66], [3.55, 7.67, 9.6], [4.82, 0.02, 10.21], [7.28, 3.1, 2.22], [9.64, 5.98, 5.67]], "O": [[2.84, 2.32, 9.3], [5.72, 7.4, 1.36], [0.9, 8.2, 10.53], [4.93, 2.01, 7.79], [0.94, 8.65, 5.41], [3.28, 2.88, 4.02], [0.45, 7.05, 8.24], [4.35, 10.15, 2.32], [7.87, 3.25, 9.75], [2.79, 8.2, 7.05], [2.52, 7.74, 1.73], [10.53, 6.89, 2.22], [8.65, 9.34, 6.28], [0.99, 0.48, 5.88], [7.41, 0.61, 0.92], [3.78, 6.78, 4.52], [5.08, 4.41, 0.46], [4.64, 6.56, 7.26], [6.37, 6.3, 5.19], [4.9, 4.31, 5.87], [7.72, 7.15, 7.59], [5.85, 0.84, 4.03], [2.89, 0.15, 7.94], [7.68, 1.91, 6.32], [7.69, 6.32, 10.54], [1.16, 4.6, 8.33], [10.26, 3.98, 10.46], [1.56, 5.37, 3.45], [9.24, 8.78, 9.25], [0.81, 9.67, 8.29]], "Si": [[6.56, 10.59, 10.32], [4.85, 10.17, 3.91], [10.57, 3.65, 8.85], [8.93, 7.33, 2.63], [0.97, 0.51, 1.79], [2.55, 7.25, 0.19], [7.12, 7.69, 0.57], [2.78, 2.5, 2.51], [5.06, 5.01, 7.4], [3.94, 0.46, 1.03], [3.4, 2.82, 7.79], [0.12, 8.41, 9.06], [8.17, 4.39, 2.99], [6.07, 4.73, 4.76]]}}, "density": {"method": "The volume that VASP's r²SCAN+rVV10 gave after the learned potential's quench.", "known_error": "It was 4% from the measured density (root mean square) in 45 oxide glasses and dense films.", "g_per_cm3": 6.09}, "thermal_conductivity": {"method": "Calculated by the harmonic theory of Allen and Feldman, in r²SCAN+rVV10 without spin, by our plane-wave PAW DFT code. That relaxed the cell's atoms again at its volume, to 0.003 eV/Å, and found its force constants by perturbation theory, at 500 eV and Γ. They were interpolated to 4×4×4 wavevectors, with the long-ranged forces of the Born charges. A mode's diffusivity sums its couplings to the others by the heat flux, and we gave that sum's delta function a Gaussian's standard deviation of 1.4 meV, which is four spacings of the lower half of the modes. The modes have Bose–Einstein statistics, and the structure is frozen at every temperature. Anharmonicity, the long free paths of sound waves, any electrons' heat and a film's interfaces are left out.", "known_error": "It usually reads low, and it failed its check on films. For about 55 bulk oxide glasses at room temperature, it gave a median 0.8 of the measured value, and 0.65 to 1.1 for eight in ten. About a quarter of those were measured as diffusivities, which we multiplied by our own heat capacities. For 19 oxide and nitride films the median was 0.8 too, but that range was 0.5 to 1.6, and it predicted the changes between one laboratory's films no better than assuming none. In–Zn and In–Ga–Zn oxides read 0.45 to 0.75, and no oxide of Hf or Zr could be checked. Other temperatures are nearly unchecked, and the cold values can be much lower still, as Si₃N₄'s was at 100 K.", "at_300_k_w_per_m_k": 0.716, "along_x_y_and_z_at_300_k_w_per_m_k": [0.695, 0.717, 0.737], "by_temperature_w_per_m_k": {"100 K": 0.314, "150 K": 0.455, "200 K": 0.567, "250 K": 0.652, "300 K": 0.716, "400 K": 0.803, "500 K": 0.855, "600 K": 0.887}}, "dielectric_response": {"method": "Perturbation theory in r²SCAN+rVV10 by our DFT code, on a shifted 2×2×2 mesh, with the ions' part from the harmonic modes at Γ. One soft mode can dominate that part in a cell.", "known_error": "These weren't themselves checked against measurements. In 356 oxide cells both constants were a median 2% above those of a method in VASP, whose static constant erred by about 25% against measured oxides. That one was 1.6 to 1.8 times too high for five of nine films with much La or Zr, and only 0.4 to 0.6 of the four highest measured constants, those of Nb₂O₅, SrTa₂O₆, LaLuO₃ and a bismuth borate.", "electronic_dielectric_constant": 4.36, "static_dielectric_constant": 17.5, "mean_born_charges_e": {"Al": 2.85, "Hf": 4.62, "N": -2.68, "O": -2.29, "Si": 3.33}}, "run_times": ["r²SCAN+rVV10 relaxation, perturbation theory with a field and Allen–Feldman sums in our DFT code (100 atoms): 437 s on 16 vCPUs (AMD EPYC)."]}